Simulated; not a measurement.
{"formula": "CaSnTe2", "space_group": "P4/mmm", "property": "lattice thermal conductivity", "of": {"temperature_K": 300}, "method": {"name": "harmonic phonons by finite displacements in r²SCAN+rVV10", "program": "Our DFT code for the forces and phonopy 4.13 for the interpolation, with our own scripts for the force constants and sums", "known_error": "In our tests of r²SCAN, 11 of 136 crystals with a measured structure had an imaginary mode, and in 7 crystals whose lowest mode was at 20i to 73i cm⁻¹, VASP's lay within 9 cm⁻¹ of it."}, "notes": ["The values leave out spin–orbit coupling.", "The remaining notes are on the crystal's structure and ground state.", "The ground state's two gaps alone don't show whether spin–orbit coupling has inverted the bands.", "With spin–orbit coupling a gap in r²SCAN+rVV10 is usually too narrow, unless the bands are inverted, so it needn't be nearer the real one than the gap without."], "caution": "Some of these results are doubtful; see the notes after them.", "values": {"conductivity_W_per_m_K": null}, "structure": {"cell": {"a": 4.489, "c": 6.36}, "sites": [["Ca", "1a", 0, 0, 0], ["Sn", "1d", 0.5, 0.5, 0.5], ["Te", "1b", 0, 0, 0.5], ["Te", "1c", 0.5, 0.5, 0]], "relaxed_in": "r²SCAN+rVV10", "starting_structure": "a calculated one from the Alexandria database"}, "ground_state": {"method": "r²SCAN+rVV10", "program": "our DFT code", "energy_above_hull_meV_per_atom": 11, "magnetic_order": "none"}, "notes_on_the_results": {"notes": ["No conductivity was calculated, since the Boltzmann equation needs every phonon to be real.", "There are imaginary modes at 2 of the 8 wavevectors that were calculated. The lowest calculated mode is 25i cm⁻¹ at Γ. It has 67% of its kinetic energy on Sn and 31% on Te, and moves the atoms mostly along c. Sn moves furthest. So the crystal would probably distort at 0 K, unless zero-point motion prevents it. Heat can make such a structure stable, which harmonic phonons can't show.", "The remaining notes are on the crystal's structure and ground state.", "In r²SCAN+rVV10, a gap as narrow as this crystal's is often half the real one, or less."]}, "run_times": {"this_property": ["Our DFT code, r²SCAN+rVV10 single point (4 atoms, 512 k-points): 12 s on 4 vCPUs (AMD EPYC).", "Our DFT code, r²SCAN+rVV10 single point, 22 runs: from 9 s (4 atoms, 512 k-points) to 40 s (16 atoms, 128 k-points) on 16 vCPUs (AMD EPYC), summing to 6.5 min.", "Our DFT code, r²SCAN DFPT permittivity and Born charges with their ground state (4 atoms, 294 k-points, 2,352-point k-mesh for the density and further k-points of its own for the field's response): 5.0 min on 4 vCPUs (AMD EPYC).", "phonopy, phonon spectrum and thermal properties from given force constants (4 atoms): 2 s on 4 vCPUs (AMD EPYC).", "phonopy, phonon density of states from given force constants (4 atoms): 2 s on 4 vCPUs (AMD EPYC).", "Together these used 2.1 vCPU-hours."]}}